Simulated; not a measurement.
{"material": "Sn(100) on VN(001) (rock salt structure)", "family": "metal films on conducting carbides and nitrides", "design": {"metal": "Sn(100)", "substrate": "VN(001)"}, "interface": "Sn(100) on VN(001) (rock salt structure)", "metal_structure": "β-tin", "model": "A clean film on a clean face, at 0 K. It is strained to a common cell with at least six of its atoms to a layer, and never to a smaller one or a multiple of that, even where the two lattices match, so it usually meets the face at many different sites. The work of adhesion is the work to part them, or twice the metal's surface energy if that is less. The contact angle follows from it by the Young–Dupré equation.", "method": "r²SCAN+rVV10 with PAW at 450 eV, in the DFT code. The learned potential PET-MAD searched for the face's reconstruction and the film's placing, and DFT relaxed the lowest that it found, with the ceramic's lower half held and the film's outer layers rigid. There is no dipole correction. Each material's crystal and surface energy, and an insulator's band edges, were calculated once beforehand, and aren't among this design's timed runs.", "check_against_measurements": {"summary": "The work of adhesion was compared with published wetting, mostly read at second hand (Samsonov 1980, Xiao 1996, Nicholas 1998, Frage 2002, and others). Nearly all is of liquid drops, whose works were divided by 0.78, the median ratio of the liquids' measured tensions to the calculated surface energies. Only six pairs on these crystals were scored, too few for a verdict. Changes between Ag, Cu, Co and Ni on TiN were 0.89 J/m² off, against 1.68 for predicting none. The one change of substrate was 2.7 J/m² off, against a single doubtful angle for Co on ZrN, so the least change is supported only for a change of metal. On TiN and TiC, Ag, Cu, Co and Sn came out 0.5 to 1.2 J/m² too high. Pairs that reacted in the laboratory or were disputed were left out, though some are allowed here, such as Co on TiC. The angle was not scored, and the height is unchecked. Those six are all on the rock salt structure. Two that were found later, Cu on Mo₂C and Ag on Ti₂SnC, were missed by 0.1 and 0.2 J/m². The second was calculated to wet fully, so its value is just twice silver's surface energy. The other structures are unchecked, as are films of Sb, Bi and compounds.", "properties": {"work of adhesion": {"bar": "missed, with an error in a change of 1.30 J/m² where at most 0.45 was allowed, on 4 independent changes where 8 were needed", "least_change_taken_as_resolved": "1.5 J/m²"}}}, "work_of_adhesion_J_per_m2": 1.14, "work_to_part_J_per_m2": 1.14, "work_to_part_before_sides_relax_J_per_m2": 1.33, "work_to_part_by_PET_MAD_J_per_m2": 0.71, "contact_angle_degrees": 22, "metal_surface_energy_J_per_m2": 0.59, "ceramic_surface_energy_mean_of_both_faces_J_per_m2": 1.33, "first_layer_above_highest_ceramic_atom_angstrom": 2.75, "first_layer_to_nearest_ceramic_atom": {"Sn–V": {"least_angstrom": 2.9, "mean_angstrom": 3.0}, "Sn–N": {"least_angstrom": 3.16, "mean_angstrom": 3.26}}, "in_the_top_angstrom_of_a_cell_of_the_bare_face": "1 N and 1 V", "area_angstrom2": 75.4, "film_principal_strains": [0.0416, -0.0226], "angle_as_laid_between_film_shortest_in_plane_bond_and_face_shortest_repeat_degrees": 14.0, "k_mesh": [4, 2, 1], "structure_relaxed_by_PET_MAD": {"cell_angstrom": [[2.894, 5.788, 0.0], [-11.576, 2.894, 0.0], [0.0, 0.0, 29.057]], "elements": ["V", "V", "V", "V", "V", "V", "V", "V", "V", "N", "N", "N", "N", "N", "N", "N", "N", "N", "V", "V", "V", "V", "V", "V", "V", "V", "V", "N", "N", "N", "N", "N", "N", "N", "N", "N", "V", "V", "V", "V", "V", "V", "V", "V", "V", "N", "N", "N", "N", "N", "N", "N", "N", "N", "V", "V", "V", "V", "V", "V", "V", "V", "V", "N", "N", "N", "N", "N", "N", "N", "N", "N", "Sn", "Sn", "Sn", "Sn", "Sn", "Sn", "Sn", "Sn", "Sn", "Sn", "Sn", "Sn", "Sn", "Sn", "Sn", "Sn", "Sn", "Sn", "Sn", "Sn", "Sn", "Sn", "Sn", "Sn", "Sn", "Sn", "Sn", "Sn", "Sn", "Sn", "Sn", "Sn"], "positions_angstrom": [[-7.221, 4.339, 5.735], [-7.221, 7.233, 5.735], [-4.327, 4.339, 5.735], [-4.327, 7.233, 5.735], [-1.433, 4.339, 5.735], [-4.327, 1.445, 5.735], [-10.115, 4.339, 5.735], [1.461, 4.339, 5.735], [-1.433, 1.445, 5.735], [-8.671, 5.787, 5.5], [-11.565, 2.893, 5.5], [-5.777, 5.787, 5.5], [-8.671, 2.893, 5.5], [-2.883, 5.787, 5.5], [-5.777, 2.893, 5.5], [0.011, 2.893, 5.5], [0.011, 5.787, 5.5], [-2.883, 2.893, 5.5], [-8.682, 2.894, 7.63], [-8.682, 5.788, 7.63], [-5.788, 2.894, 7.63], [-5.788, 5.788, 7.63], [-2.894, 2.894, 7.63], [-2.894, 5.788, 7.63], [0.0, 0.0, 7.63], [0.0, 2.894, 7.63], [0.0, 5.788, 7.63], [-7.235, 4.341, 7.63], [-7.235, 7.235, 7.63], [-4.341, 4.341, 7.63], [-4.341, 7.235, 7.63], [-1.447, 4.341, 7.63], [-4.341, 1.447, 7.63], [-10.129, 4.341, 7.63], [1.447, 4.341, 7.63], [-1.447, 1.447, 7.63], [-7.31, 4.395, 9.898], [-7.138, 7.204, 9.89], [-4.271, 4.281, 9.883], [-4.41, 7.218, 9.893], [-1.564, 4.353, 9.88], [-4.336, 1.526, 9.892], [-10.06, 4.384, 9.872], [1.448, 4.438, 9.872], [-1.447, 1.327, 9.865], [-8.685, 5.852, 9.702], [0.06, 0.003, 9.71], [-5.77, 5.728, 9.717], [-8.672, 2.905, 9.712], [-2.907, 5.823, 9.713], [-5.821, 2.908, 9.726], [-0.005, 2.902, 9.717], [-0.061, 5.771, 9.71], [-2.853, 2.853, 9.705], [-8.684, 2.83, 11.729], [-8.792, 5.79, 11.698], [-5.671, 2.835, 11.717], [-5.807, 5.868, 11.723], [-2.953, 2.858, 11.709], [-3.007, 5.802, 11.725], [-11.627, 2.932, 11.723], [0.073, 2.831, 11.649], [0.043, 5.842, 11.719], [-7.242, 4.352, 11.788], [-7.281, 7.224, 11.845], [-4.358, 4.337, 11.857], [-4.341, 7.265, 11.886], [-1.465, 4.321, 11.762], [-4.344, 1.396, 11.885], [-10.117, 4.307, 11.856], [1.412, 4.355, 11.85], [-1.439, 1.478, 11.852], [-8.573, 8.973, 14.694], [-13.755, 11.669, 14.743], [-6.883, 11.714, 14.809], [-14.876, 8.76, 14.697], [-5.461, 8.584, 14.688], [-10.566, 11.435, 14.794], [-3.69, 11.446, 14.725], [-11.753, 8.376, 14.663], [-6.62, 6.051, 17.672], [-11.704, 8.936, 17.627], [-5.203, 8.943, 17.65], [-10.25, 11.845, 17.697], [-8.648, 8.412, 17.648], [-13.73, 11.304, 17.687], [-7.214, 11.296, 17.705], [-15.145, 8.412, 17.657], [-8.36, 9.047, 20.623], [-13.425, 11.941, 20.623], [-6.914, 11.941, 20.623], [-14.872, 9.047, 20.623], [-5.466, 8.323, 20.623], [-10.531, 11.217, 20.623], [-4.019, 11.217, 20.623], [-11.978, 8.323, 20.623], [-6.552, 6.153, 23.556], [-11.616, 9.047, 23.556], [-5.105, 9.047, 23.556], [-10.169, 11.941, 23.556], [-8.722, 8.323, 23.556], [-13.787, 11.217, 23.556], [-7.275, 11.217, 23.556], [-15.234, 8.323, 23.556]]}, "structure_relaxed_by_DFT": {"cell_angstrom": [[2.894, 5.788, 0.0], [-11.576, 2.894, 0.0], [0.0, 0.0, 29.057]], "elements": ["V", "V", "V", "V", "V", "V", "V", "V", "V", "N", "N", "N", "N", "N", "N", "N", "N", "N", "V", "V", "V", "V", "V", "V", "V", "V", "V", "N", "N", "N", "N", "N", "N", "N", "N", "N", "V", "V", "V", "V", "V", "V", "V", "V", "V", "N", "N", "N", "N", "N", "N", "N", "N", "N", "V", "V", "V", "V", "V", "V", "V", "V", "V", "N", "N", "N", "N", "N", "N", "N", "N", "N", "Sn", "Sn", "Sn", "Sn", "Sn", "Sn", "Sn", "Sn", "Sn", "Sn", "Sn", "Sn", "Sn", "Sn", "Sn", "Sn", "Sn", "Sn", "Sn", "Sn", "Sn", "Sn", "Sn", "Sn", "Sn", "Sn", "Sn", "Sn", "Sn", "Sn", "Sn", "Sn"], "positions_angstrom": [[-7.221, 4.339, 5.735], [-7.221, 7.233, 5.735], [-4.327, 4.339, 5.735], [-4.327, 7.233, 5.735], [-1.433, 4.339, 5.735], [-4.327, 1.445, 5.735], [-10.115, 4.339, 5.735], [1.461, 4.339, 5.735], [-1.433, 1.445, 5.735], [-8.671, 5.787, 5.5], [-11.565, 2.893, 5.5], [-5.777, 5.787, 5.5], [-8.671, 2.893, 5.5], [-2.883, 5.787, 5.5], [-5.777, 2.893, 5.5], [0.011, 2.893, 5.5], [0.011, 5.787, 5.5], [-2.883, 2.893, 5.5], [-8.682, 2.894, 7.63], [-8.682, 5.788, 7.63], [-5.788, 2.894, 7.63], [-5.788, 5.788, 7.63], [-2.894, 2.894, 7.63], [-2.894, 5.788, 7.63], [0.0, 0.0, 7.63], [0.0, 2.894, 7.63], [0.0, 5.788, 7.63], [-7.235, 4.341, 7.63], [-7.235, 7.235, 7.63], [-4.341, 4.341, 7.63], [-4.341, 7.235, 7.63], [-1.447, 4.341, 7.63], [-4.341, 1.447, 7.63], [-10.129, 4.341, 7.63], [1.447, 4.341, 7.63], [-1.447, 1.447, 7.63], [-7.269, 4.307, 9.808], [-7.156, 7.279, 9.835], [-4.307, 4.33, 9.805], [-4.402, 7.193, 9.841], [-1.444, 4.398, 9.802], [-4.275, 1.485, 9.837], [-10.137, 4.423, 9.834], [1.466, 4.269, 9.808], [-1.523, 1.406, 9.81], [-8.642, 5.807, 9.706], [0.001, 0.008, 9.709], [-5.803, 5.748, 9.707], [-8.693, 2.916, 9.701], [-2.889, 5.826, 9.709], [-5.787, 2.879, 9.72], [-0.045, 2.884, 9.696], [0.004, 5.762, 9.693], [-2.861, 2.925, 9.694], [-8.594, 2.806, 11.707], [-8.87, 5.757, 11.69], [-5.585, 2.88, 11.703], [-5.893, 5.87, 11.692], [-2.864, 2.849, 11.666], [-3.076, 5.762, 11.709], [-11.469, 2.894, 11.702], [0.05, 2.873, 11.649], [-0.062, 5.87, 11.703], [-7.23, 4.328, 11.764], [-7.285, 7.217, 11.856], [-4.354, 4.347, 11.837], [-4.321, 7.248, 11.868], [-1.463, 4.348, 11.759], [-4.346, 1.408, 11.87], [-10.111, 4.288, 11.85], [1.42, 4.385, 11.789], [-1.419, 1.424, 11.796], [-8.586, 8.811, 14.62], [-13.793, 11.627, 14.643], [-7.034, 11.667, 14.623], [-14.928, 8.697, 14.624], [-5.381, 8.664, 14.618], [-10.372, 11.51, 14.618], [-3.653, 11.49, 14.632], [-11.723, 8.558, 14.595], [-6.53, 6.128, 17.552], [-11.637, 9.051, 17.521], [-5.186, 9.037, 17.54], [-10.204, 11.854, 17.559], [-8.673, 8.324, 17.539], [-13.788, 11.236, 17.561], [-7.22, 11.301, 17.554], [-15.132, 8.323, 17.543], [-8.352, 9.048, 20.485], [-13.417, 11.942, 20.485], [-6.905, 11.942, 20.485], [-14.864, 9.048, 20.485], [-5.458, 8.325, 20.485], [-10.523, 11.219, 20.485], [-4.011, 11.219, 20.485], [-11.97, 8.325, 20.485], [-6.544, 6.154, 23.419], [-11.608, 9.048, 23.419], [-5.096, 9.048, 23.419], [-10.161, 11.942, 23.419], [-8.714, 8.325, 23.419], [-13.778, 11.219, 23.419], [-7.267, 11.219, 23.419], [-15.225, 8.325, 23.419]]}, "run_times": ["search of a film's placings with PET-MAD (104 atoms): 65 s on 16 vCPUs (Intel Xeon).", "r²SCAN+rVV10 relaxation of a slab, 5 runs (32 to 104 atoms): 18 to 331 s each on 16 vCPUs (AMD EPYC)."]}